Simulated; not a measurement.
{"formula": "KTaO3", "space_group": "Pm-3m", "property": "the elastic constants, and the bulk, shear and Young's moduli, in a hybrid", "method": {"name": "small strains in a hybrid, starting from the crystal as relaxed in r²SCANh", "program": "dft", "run_in": "r²SCANh", "as_run": ["The DFT code strained the relaxed crystal in r²SCANh. Its stresses are corrected for a coarse k-mesh by runs of r²SCAN."], "in_general": "The crystal is strained slightly along each independent direction, in the hybrid that relaxed it and its own magnetic order. Each cell's atoms are relaxed on a coarse k-mesh, and r²SCAN's change of stress on a fine one corrects for that, except in a magnetic or correlated insulator, or where a strain nearly closes r²SCAN's gap. The moduli are Hill's means at 0 K. The DFT code relaxes the crystal and each strained cell's atoms, and gives the stresses. Our own scripts combine them and fit the constants."}, "notes": ["The DFT code strained the relaxed crystal in r²SCANh. Its stresses are corrected for a coarse k-mesh by runs of r²SCAN."], "values": {"bulk_modulus_in_GPa": 216, "shear_modulus_in_GPa": 139, "Young's_modulus_in_GPa": 344}, "structure": {"cell": {"a": 3.981}, "sites": [["K", "1a", 0, 0, 0], ["Ta", "1b", 0.5, 0.5, 0.5], ["O", "3c", 0, 0.5, 0.5]], "relaxed_in": "r²SCANh", "starting_structure": "a measured one from the Crystallography Open Database"}, "notes_on_the_results": {"notes": ["Elastic constants in GPa (atoms relaxed under strains of about 1%): C₁₁ = 476, C₁₂ = 85.9, C₄₄ = 111.", "A polycrystal, by Hill's mean: bulk modulus 216 GPa, shear modulus 139 GPa, Young's modulus 344 GPa, Poisson's ratio 0.23.", "Held at the hybrid's lattice and not its own, and with its atoms relaxed, r²SCAN gives a bulk modulus of 216 GPa and a shear modulus of 137 GPa."]}, "run_times": {"this_calculation": ["r²SCAN relaxation in a fixed cell for the elastic constants, 3 runs (5 atoms, 250 k-points, 1 step): 3 to 5 s each on 4 vCPUs (AMD EPYC), summing to 12 s.", "r²SCANh relaxation in a fixed cell for the elastic constants, 2 runs (5 atoms, 5×5×5 k-mesh, 1 step): 11 to 13 s each on 16 vCPUs (AMD EPYC).", "r²SCAN single point for the elastic constants, 4 runs (5 atoms): from 2 s (5×5×5 k-mesh) to 2 s (250 k-points) on 4 vCPUs (AMD EPYC), summing to 8 s.", "Together these used 7.7 vCPU-minutes."]}}